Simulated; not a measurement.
{"formula": "La2O2(SO4)", "space_group": "C2/c", "property": "relaxed structure and ground state", "method": {"name": "BLYP", "program": "dft", "in_general": "The crystal is relaxed with density functional theory in a plane-wave PAW code, using BLYP, a GGA functional, with spin. DFT starts from a learned potential's guess (PET-MAD or PET-OMat) where that lies near the starting structure, and from the starting structure too where the guess goes far. A few collinear magnetic orders are tried wherever a moment survives, and the relaxation keeps the starting symmetry unless such an order lowers it. All this is at 0 K, for perfectly ordered crystals, without zero-point energy, spin–orbit coupling, a Hubbard U or long-range dispersion forces."}, "values": {"volume_Å3_per_atom": 14.57, "density_g_per_cm3": 5.14, "formation_energy_eV_per_atom": -2.729, "band_gap_eV": 4.55, "least_direct_gap_eV": 4.65, "magnetic_order": "none"}, "structure": {"cell": {"a": 14.652, "b": 4.375, "c": 8.565, "beta": 107.19}, "sites": [["La", "8f", 0.1681, 0.004, 0.0838], ["S", "4e", 0, 0.4401, 0.25], ["O", "8f", 0.0006, 0.2378, 0.3931], ["O", "8f", 0.0885, 0.3691, 0.7938], ["O", "8f", 0.2477, 0.4872, 0.6239]], "relaxed_in": "BLYP", "starting_structure": "a calculated one from the Materials Project", "before_relaxation": {"space_group": "C2/c", "cell": {"a": 14.371, "b": 4.28, "c": 8.373, "beta": 107.07}, "sites": [["La", "8f", 0.1673, 0.0059, 0.0836], ["S", "4e", 0, 0.442, 0.25], ["O", "8f", 0.0009, 0.2387, 0.3939], ["O", "8f", 0.0887, 0.3661, 0.7932], ["O", "8f", 0.2473, 0.4868, 0.6236]]}}, "notes_on_the_results": {"notes": ["Relaxed La₂O₂(SO₄): space group C2/c, 18 atoms in the primitive cell, 14.57 Å³ per atom, 5.14 g/cm³", "Neighbours: La has 8 O at 2.42 to 2.92 Å [1 more O at 3.45 Å]. S has 4 O (2 at 1.49 and 2 at 1.51 Å). O1 has 1 S at 1.51 Å and 2 La at 2.73 and 2.74 Å. O2 has 1 S at 1.49 Å and 2 La at 2.89 and 2.92 Å. O3 has 4 La at 2.42 to 2.49 Å. The shortest La–La distance is 3.81 Å.", "Formation energy: −2.729 eV per atom, from double hcp La (space group P6_3/mmc), orthorhombic S₈ (space group Fddd) and O₂ molecules.", "Magnetism: no moments survive from a start with parallel spins.", "Band gap (BLYP): 4.55 eV, indirect, from a point near k = (0.49, 0.3, −0.34) to Γ. The least direct gap is 4.65 eV, at a point near k = (0.47, 0.32, −0.27). Here k is in the reciprocal axes of the conventional cell."]}, "run_times": {"this_calculation": ["BLYP single point, 2 runs (18 atoms): 33 s (36 k-points, spin-polarised) and 43 s (144 k-points) on 4 vCPUs (Intel Xeon).", "BLYP relaxation (18 atoms, 36 k-points, 7 steps): 33 s on 4 vCPUs (Intel Xeon).", "BLYP single point with band energies (18 atoms, 36 k-points, bands at 99 k-points): 17 s on 16 vCPUs (Intel Xeon).", "BLYP single point with band energies, 2 runs (18 atoms, 36 k-points): 12 s (bands at 30 k-points) and 24 s (bands at 36 k-points) on 4 vCPUs.", "Together these used 14 vCPU-minutes."]}}